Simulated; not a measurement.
{"formula": "BiSI", "space_group": "Pnma", "property": "the gap in a hybrid made for molecules, with unscreened exchange at long range", "method": {"name": "a long-range corrected hybrid, starting from the crystal as relaxed in r²SCAN+rVV10", "program": "dft", "settings": {"hybrid": "LC-wPBE"}, "run_in": "LC-ωPBE", "as_run": ["The DFT code calculated the crystal as relaxed in r²SCAN+rVV10, with no atom moved, in LC-ωPBE, which has no exact exchange at short range and 100% at long range, on PBE."], "in_general": "CAM-B3LYP (Yanai et al., 2004) and LC-ωPBE (Vydrov and Scuseria, 2006) lack a crystal's screening. Spin–orbit coupling and zero-point motion are left out. Allowing for those, in our tests CAM-B3LYP's gaps were 1 to 3 eV too wide in semiconductors and main-group oxides, and LC-ωPBE's 4 to 5, reaching 5 and 7 with partly filled d shells. CAM-B3LYP was within about 1 eV in alkali halides and alkaline-earth fluorides. The DFT code gives the levels and the moments. Our own scripts find the band edges, taking levels between the k-mesh's points from a like hybrid of shorter range.", "caveats": ["Spin–orbit coupling, which is left out, may narrow this gap. In our tests on 266 insulators with bismuth, pooled over methods from PBE and r²SCAN to hybrids and G₀W₀, it took 0.45 eV off the gap in the median, and up to 1.7."]}, "notes": ["The DFT code calculated the crystal as relaxed in r²SCAN+rVV10, with no atom moved, in LC-ωPBE, which has no exact exchange at short range and 100% at long range, on PBE."], "values": {"band_gap_by_LC-ωPBE_in_eV": 6.86}, "structure": {"cell": {"a": 8.578, "b": 4.174, "c": 10.357}, "sites": [["Bi", "4c", 0.1298, 0.25, 0.1232], ["S", "4c", 0.3409, 0.25, 0.4521], ["I", "4c", 0.5094, 0.25, 0.8287]], "relaxed_in": "r²SCAN+rVV10", "starting_structure": "a measured one from the Crystallography Open Database"}, "notes_on_the_results": {"notes": ["Band gap (LC-ωPBE): 6.86 eV, indirect, from a point near k = (0, 0, 0.41) to a point near k = (0.25, 0, 0.42). At their nearest, the two edges' k-points lie 0.18 Å⁻¹ apart. The least direct gap is 6.89 eV, at a point near k = (0.21, 0, 0.4). Spin–orbit coupling, which is left out, may narrow this gap. In our tests on 266 insulators with bismuth, pooled over methods from PBE and r²SCAN to hybrids and G₀W₀, it took 0.45 eV off the gap in the median, and up to 1.7. r²SCAN+rVV10's own gap is 2.07 eV, and its least direct gap is 2.09 eV. Here k is in the reciprocal axes of the conventional cell."]}, "run_times": {"this_calculation": ["LC-ωPBE single point (12 atoms, 32 k-points): 78 s on 16 vCPUs (AMD EPYC).", "The DFT code, double-range-separated hybrid single point with band energies (12 atoms, 32 k-points, bands at 6 k-points): 1.9 min on 16 vCPUs (AMD EPYC).", "Together these used 51 vCPU-minutes."]}}